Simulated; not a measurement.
{"formula": "Al3O3N", "space_group": "R-3m", "property": "point defect", "of": {"defect": "C on N's site"}, "method": {"name": "HSE06 supercell at one k-point, with the atoms held where r²SCAN left them after a search in PBEsol, and corrected for its size", "program": "VASP 6.6.1, with our DFT code for the band gap and the permittivities, and pydefect 0.10.1 for the correction"}, "notes": ["Charges from +3 to −1 were calculated, in a supercell of 84 atoms whose images lie 9.8 Å apart. There, at one mean-value k-point, away from Γ, VASP relaxed 17 defect structures with PBEsol, and then, with r²SCAN, the best at each charge that the defect held. A relaxation stops, often at its first step in the second functional, once it is predicted to gain under 4 meV more in the first or 8 meV in the second, and that gain is counted. One that runs out of steps may have up to 50 meV left. The size correction (after Kumagai and Oba) uses a static permittivity of 9.6 to 10.2 by axis.", "Each charge's spin was chosen at a k-point that splits degenerate levels, and in PBEsol unless another came close there, so a higher one may be the true one. Only the nearest neighbours are listed, so longer bonds may be left out.", "The remaining notes are on the crystal's structure and ground state.", "The gap in r²SCAN is typically 20 to 30% too narrow, by our tests."], "caution": "Some of these results are doubtful; see the notes after them.", "values": {"host_band_gap_eV": 5.85, "stable_charges": [3, 1, 0, -1], "transition_levels": [{"charges": "+3/+1", "above_valence_band_eV": 0.54, "below_conduction_band_eV": 5.31}, {"charges": "+1/0", "above_valence_band_eV": 1.77, "below_conduction_band_eV": 4.08}, {"charges": "0/-1", "above_valence_band_eV": 2.64, "below_conduction_band_eV": 3.21}]}, "structure": {"cell": {"a": 5.617, "c": 13.954}, "sites": [["Al", "3a", 0, 0, 0], ["Al", "6c", 0, 0, 0.3675], ["Al", "9d", 0.5, 0, 0.5], ["O", "18h", 0.1579, 0.8421, 0.0826], ["N", "6c", 0, 0, 0.2376]], "relaxed_in": "r²SCAN", "starting_structure": "a calculated one from the Materials Project"}, "ground_state": {"method": "r²SCAN", "program": "our DFT code", "energy_above_hull_meV_per_atom": 57, "magnetic_order": "none"}, "notes_on_the_results": {"notes": ["VASP then ran HSE06 on five of the defect's structures and on the perfect cell, with the atoms held. Those are the states that were stable in r²SCAN or might become so, and the hybrid hasn't tested any other charge. The valence-band top is the perfect cell's highest level, moved by r²SCAN's step from its k-point to the true top, and the gap of 5.9 eV is HSE06's by our DFT code.", "As the Fermi level rises through the gap, the defect's charge goes from +3 to +1, then 0, then −1. (+3/+1) lies 0.54 eV above the valence-band top and 5.31 eV below the conduction-band bottom. It takes more than one electron at once (negative U), and there the charge +2 lies 0.16 eV higher. (+1/0) lies 1.77 eV above the valence-band top and 4.08 eV below the conduction-band bottom. (0/−1) lies 2.64 eV above the valence-band top and 3.21 eV below the conduction-band bottom.", "Counting from the valence-band top, the study from r²SCAN's energies, in the same gap, has (+3/+1) at 0.42 eV; (+1/0) at 1.93 eV; (0/−1) at 2.88 eV.", "At a charge of −1, it has 4 Al at 1.83 to 1.91 Å, where N had 4 Al at 1.81 to 1.90 Å. At a charge of 0, with one unpaired electron and 61% of the atoms' spin on one C, it has 4 Al at 1.87 to 2.02 Å, where N had 4 Al at 1.81 to 1.90 Å. At a charge of +1, with two unpaired electrons and 66% of the atoms' spin on one C, it has 4 Al at 1.91 to 2.11 Å, where N had 4 Al at 1.81 to 1.90 Å. At a charge of +3, it has 2 O at 1.57 Å and 1 Al at 1.97 Å, where N had 4 Al at 1.81 to 1.90 Å (of which 3 Al are now 2.15 to 3.20 Å away), and lies 1.1 Å off the site.", "In the study in r²SCAN, the last hole at a charge of +3 is bound hardly more deeply, if at all, than one that traps itself in the perfect crystal, which gains 0.80 eV with its self-interaction avoided. So it may belong or pass to the host, and that charge may not be stable. HSE06 often makes so wide a gap too narrow, by a few tenths of an eV or, in the widest, by over 2 eV, so levels may lie further from one edge or both than is given, and one just inside the true gap may be missed.", "Another form of this crystal is 4 meV per atom lower, so this one may be unstable to a distortion that this supercell can't hold."], "on_the_method": {"known_error": "Only two deep acceptors' levels were checked, which were 0.06 and 0.13 eV deeper than measured."}}, "run_times": {"this_property": ["Our DFT code, r²SCAN single point (14 atoms, 4×4×4 k-mesh): 5 s on 4 vCPUs (AMD EPYC).", "Our DFT code, HSE06 single point (14 atoms, 50 k-points): 9 s on 16 vCPUs (AMD EPYC).", "Our DFT code, r²SCAN single point with band energies (14 atoms, 5×5×5 k-mesh, bands at 4 k-points): 9 s on 4 vCPUs (AMD EPYC).", "Our DFT code, r²SCAN DFPT Γ-point phonons, permittivity and Born charges with their ground state (14 atoms, 4×4×4 k-mesh, further k-points of its own for the field's response): 13 s on 16 vCPUs (AMD EPYC).", "pydefect, finite-size charge corrections, 23 runs: 2 to 7 s each on 4 vCPUs, summing to 93 s.", "Its runs, timed or not, include those on the perfect crystal, and the semilocal search for the defect's structures."]}}